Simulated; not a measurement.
{"formula": "HgIn2Te4", "space_group": "I-4", "property": "band gap under pressure", "method": {"name": "r²SCAN+rVV10, from cells of slightly less and more volume with the shape and atoms relaxed, at 0 K", "program": "dft", "known_error": "In our tests of r²SCAN on nine mostly stiff crystals without moments, the gap's dE/d ln V was on average 1.0 eV from the measured one and its dE/dP 7 meV per GPa, though a soft crystal's error per GPa can be many times that."}, "notes": ["The slopes leave out spin–orbit coupling, which can change them.", "The remaining notes are on the crystal's structure and ground state.", "Without spin–orbit coupling, a narrow gap in r²SCAN+rVV10 of a compound of Sb, Te, Hg or Tl can be too wide as well as too narrow.", "With spin–orbit coupling a gap in r²SCAN+rVV10 is usually too narrow, so it needn't be nearer the real one than the gap without."], "caution": "Some of these results are doubtful; see the notes after them.", "structure": {"cell": {"a": 6.284, "c": 12.457}, "sites": [["Hg", "2a", 0, 0, 0], ["In", "2b", 0, 0, 0.5], ["In", "2c", 0, 0.5, 0.25], ["Te", "8g", 0.2221, 0.2732, 0.6383]], "relaxed_in": "r²SCAN+rVV10", "starting_structure": "a measured one from the Crystallography Open Database"}, "values": {"gap_slope_with_pressure_meV_per_GPa": 29.1, "gap_slope_with_log_volume_eV": -0.85, "least_direct_gap_slope_with_log_volume_eV": -0.85, "hydrostatic_bulk_modulus_GPa": 29.1}, "measured": ["Measured on HgIn2Te4 (defect stannite, I-42m): bulk modulus 29.9 GPa (single crystal, 77 K, ultrasonic).", "Measured on HgIn2Te4 (defect stannite, I-42m): bulk modulus 29.9 GPa (single crystal, ultrasonic pulse superposition).", "Measured on HgIn2Te4 (defect stannite, I-42m): bulk modulus 29.9 GPa (single crystal, 77 K or room temperature, ultrasonic pulse superposition)."], "ground_state": {"method": "r²SCAN+rVV10", "program": "dft", "energy_above_hull_meV_per_atom": 0, "band_gap_eV": 0.96, "band_gap_with_spin_orbit_eV": 0.7, "magnetic_order": "none"}, "notes_on_the_results": {"notes": ["With 2% less and more volume (steps of 0.02 in ln V), and the shape and atoms relaxed, the pressure changes by +0.61 and −0.55 GPa, which is a bulk modulus of 29.1 GPa. Each 1% of volume changes a by 0.36% and c by 0.28%.", "The r²SCAN+rVV10 gap changes by +16 meV when squeezed and by −18 meV when stretched, so dE/d ln V is −0.85 eV and dE/dP is 29.1 meV per GPa.", "The gap stays direct, so the least direct gap has nearly the same slope.", "A slope of under 1 eV in the volume is within the method's error, so even its sign is unsure."]}, "run_times": {"this_property": ["r²SCAN+rVV10 relaxation in a fixed cell, 5 runs (7 atoms, 144 k-points): from 9 s (1 step) to 15 s (4 steps) on 16 vCPUs (AMD EPYC), summing to 60 s.", "r²SCAN+rVV10 single point with band energies, 3 runs (7 atoms, 5×5×5 k-mesh, bands at 37 k-points): 23 to 25 s each on 4 vCPUs (AMD EPYC), summing to 72 s.", "Together these used 21 vCPU-minutes."]}}